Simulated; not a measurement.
{"material": "amorphous B₇₅H₂₅ at 1.286 g/cm³", "nominal_atomic_percent": {"B": 75.0, "H": 25.0}, "how_its_cells_were_made": "Learned potentials (NEPs) cooled 6 melts of about 120 atoms (starting temperature 1700 to 2200 K) at 3.8 to 19 K/ps, at the stated density. Of several coolings of each, the amorphous one of lowest energy was annealed by the learned potential PET-MAD. The amorphous ones were 6 from NEP89. VASP, in r²SCAN+rVV10 without spin, then relaxed each glass's atoms at 0 K. Springs hindered gas molecules from forming while it was hot. The density is an input. So fast a quench leaves far more dangling bonds than a real film has, and the composition may really crystallise or unmix.", "remarks": ["Some of these results are doubtful; see the notes after them."], "cell": "Number 3 of 3. One cell's values scatter about the glass's.", "atoms_in_the_cell": {"B": 90, "H": 30}, "structure": {"method": "A learned potential's quench, last relaxed in r²SCAN+rVV10 by our DFT code.", "cubic_cell_side_angstrom": 10.901, "positions_angstrom": {"B": [[2.47, 2.66, 1.3], [1.55, 8.3, 10.66], [0.72, 0.05, 8.77], [7.0, 5.43, 9.48], [10.24, 2.32, 8.79], [5.53, 2.26, 2.51], [9.31, 9.35, 10.3], [2.35, 8.66, 9.09], [8.62, 9.25, 8.68], [7.52, 4.25, 8.24], [7.18, 2.3, 10.61], [9.78, 1.33, 10.46], [6.16, 2.15, 9.25], [9.29, 10.59, 7.83], [10.47, 5.21, 8.37], [10.83, 8.78, 10.63], [3.25, 2.08, 9.13], [9.35, 4.32, 10.74], [8.99, 10.86, 0.3], [9.28, 5.98, 0.56], [9.54, 7.29, 10.36], [0.71, 2.05, 9.92], [3.33, 0.63, 8.05], [1.2, 9.41, 7.94], [1.71, 4.22, 1.59], [2.38, 2.08, 7.63], [2.27, 2.02, 10.6], [4.85, 0.58, 6.92], [10.58, 5.65, 10.26], [7.75, 10.12, 10.12], [5.54, 2.83, 10.64], [1.01, 3.24, 0.35], [7.86, 3.91, 9.89], [1.08, 9.84, 0.75], [9.05, 1.17, 8.76], [1.89, 6.75, 0.26], [10.41, 9.43, 5.11], [0.53, 1.31, 4.67], [5.97, 2.0, 6.4], [2.0, 0.16, 5.35], [3.5, 4.08, 1.13], [2.62, 10.19, 3.71], [4.44, 1.94, 5.52], [2.69, 5.46, 0.71], [10.43, 6.86, 8.91], [1.74, 0.72, 3.53], [1.05, 9.64, 6.23], [3.97, 2.76, 2.31], [0.0, 0.68, 3.13], [0.64, 8.14, 9.04], [2.36, 10.39, 8.87], [1.51, 0.32, 10.38], [8.05, 0.94, 10.15], [5.14, 3.63, 1.2], [6.29, 3.07, 7.78], [2.45, 9.22, 5.21], [2.77, 1.85, 2.87], [4.84, 0.93, 8.94], [2.57, 9.75, 10.57], [10.47, 9.62, 8.89], [1.01, 8.25, 5.09], [9.98, 0.36, 4.55], [10.24, 2.79, 0.27], [7.74, 0.1, 8.56], [0.81, 1.73, 8.08], [10.47, 0.84, 7.58], [6.61, 2.67, 1.37], [7.96, 3.53, 0.68], [1.19, 5.2, 0.08], [10.19, 9.99, 3.34], [9.02, 4.75, 7.44], [7.72, 5.16, 0.2], [6.36, 1.11, 7.89], [3.18, 2.91, 6.32], [0.14, 0.1, 5.88], [0.18, 8.58, 3.58], [4.89, 3.4, 6.57], [3.08, 1.11, 6.32], [7.74, 6.0, 7.88], [3.52, 3.48, 7.97], [4.36, 2.09, 3.76], [7.89, 6.79, 10.54], [8.66, 7.43, 8.81], [1.0, 10.01, 2.57], [10.7, 10.58, 10.53], [9.42, 6.45, 7.55], [9.33, 3.81, 8.95], [4.73, 2.88, 9.1], [6.77, 4.45, 1.56], [1.93, 8.59, 3.67]], "H": [[5.14, 4.46, 6.1], [3.74, 10.26, 3.31], [6.87, 4.98, 2.62], [5.81, 5.54, 9.58], [2.54, 7.73, 3.11], [3.21, 4.6, 8.25], [0.61, 4.81, 7.95], [8.89, 0.79, 4.75], [7.12, 7.53, 0.15], [3.44, 8.84, 5.73], [0.93, 7.16, 5.55], [9.44, 8.96, 5.62], [6.89, 1.97, 5.63], [3.64, 9.81, 0.19], [0.51, 2.47, 4.94], [9.18, 9.72, 2.78], [1.29, 4.51, 2.66], [3.0, 6.65, 1.05], [10.55, 7.64, 3.07], [6.93, 6.43, 7.11], [9.67, 6.98, 6.52], [9.54, 6.08, 1.72], [2.54, 3.64, 5.62], [4.91, 0.13, 9.82], [3.24, 7.97, 8.72], [10.51, 1.43, 2.28], [9.25, 4.19, 6.42], [6.82, 9.62, 10.64], [5.14, 10.37, 6.59], [8.83, 10.88, 1.46]]}}, "density": {"method": "It's an input.", "g_per_cm3": 1.29}, "pressure": {"method": "The static pressure at that density, in r²SCAN+rVV10 by our DFT code.", "known_error": "It was within 1.5 GPa of VASP's in 19 films. It depends on the quench, and isn't a prediction of a deposited film's stress.", "gpa": -3.0}, "thermal_conductivity": {"method": "Calculated by the harmonic theory of Allen and Feldman, in r²SCAN+rVV10 without spin, by our plane-wave PAW DFT code. That relaxed the cell's atoms again at its volume, to 0.003 eV/Å, and found its force constants by perturbation theory, at 500 eV and the k-point (¼, ¼, ¼). They were interpolated to 4×4×4 wavevectors. The long-ranged forces of the Born charges are left out in this cell, where the filled and empty levels at that k-point, which may be a defect's, lie within 0.5 eV, and the levels there are smeared by 0.05 eV. A mode's diffusivity sums its couplings to the others by the heat flux, and we gave that sum's delta function a Gaussian's standard deviation of 2 meV, which is four spacings of the lower half of the modes. The modes have Bose–Einstein statistics, and the structure is frozen at every temperature. Anharmonicity, the long free paths of sound waves, any electrons' heat and a film's interfaces are left out.", "known_error": "It failed its check, and can read far too low. For 17 films of silicon nitride, silicon and carbon at room temperature, it gave a median 0.7 of the measured value, and 0.4 to 1.0 for eight in ten. It told them apart no better than one constant does. Hydrogenated silicon came out at a third of the measured value, and a bulk diamond-like carbon at under a tenth. Three carbon films read 0.8 to 1.5 at room temperature, and 0.4 to 0.9 at 100 K.", "cautions": ["Some of these results are doubtful; see the notes after them."], "at_300_k_w_per_m_k": 0.541, "along_x_y_and_z_at_300_k_w_per_m_k": [0.561, 0.573, 0.488], "by_temperature_w_per_m_k": {"100 K": 0.223, "150 K": 0.326, "200 K": 0.413, "250 K": 0.484, "300 K": 0.541, "400 K": 0.619, "500 K": 0.668, "600 K": 0.698}, "notes_on_the_results": {"cautions": ["In this cell, halving or doubling the Gaussian changes the value at 100 K by 20%."]}}, "notes_on_the_results": {"remarks": ["At this density 3 of the 6 melts ended with a large hole, or with no network that runs through the cell in all three directions, and are left out.", "The cells that count have small voids, as 2% of their volume lies over 2.5 Å from any atom."]}, "run_times": ["r²SCAN+rVV10 relaxation, perturbation theory and Allen–Feldman sums in our DFT code (120 atoms): 320 s on 16 vCPUs (AMD EPYC)."]}